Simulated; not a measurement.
{"formula": "Ba4InReO8", "space_group": "Cmmm", "property": "orbital make-up of the electronic states", "method": {"name": "r²SCAN, with Löwdin's projections of the states", "program": "our DFT code", "known_error": "In our tests on 61 crystals, our DFT code and VASP agreed within 0.05 eV on a centre and 1 point on a share nine times in ten, but another choice of orbitals often changes a share by 10 to 60% of itself, and typically moves a centre by 0.1 eV, or by 0.3 for an early metal's d and 0.7 for a metal's p."}, "notes": ["Our DFT code projects the states on free atoms' orbitals, made orthogonal by Löwdin's method, and our own script averages over energy, so counts and shares are approximate.", "A shell's centre is the mean energy of the middle 80% of its filled states, over all its element's atoms, and its marks are the means around their 10% and 90% points. Its count includes its share of the bonds, so a formally empty shell has one too.", "What a shell has below the lowest energy that is counted, as in the 2s bands of N, O and F, is left out, so its count can be short.", "Energies are from the valence-band top, and states are counted down to −12 eV, or −17 for Ba 5p and In 5s. A shell may have gaps between its marks, so its centre is a mean and needn't be a level. Weight in a distant band can pull a mark far out, and the centre too.", "The shares of the highest filled and the lowest empty state are means over any states that are degenerate with them. Those within 0.3 eV can differ, since a flatter band nearby can outweigh that state.", "The rest of the states lies in shells that aren't named, such as most elements' outer s, or in no orbital, as between the atoms. Most metals' empty p shells aren't projected on, so their neighbours' counts and shares take in part of that weight.", "The empty d shell of Ba is projected on for the shares, and not for the counts.", "The d shell of Ba is wide enough to take in part of the neighbours' states, so its weight in the filled states can be too high.", "These states are calculated without spin–orbit coupling, which would split Ba 5p, In 5p and Re 5d.", "The remaining notes are on the crystal's structure and ground state.", "The magnetic orders were compared without spin–orbit coupling, which is strong on Re, and can change which is lowest.", "r²SCAN can choose the wrong magnetic order, or give one to a crystal that really has none."], "caution": "The crystal's structure or ground state is in some doubt; see the notes after the results.", "structure": {"cell": {"a": 5.915, "b": 13.227, "c": 5.863}, "sites": [["Ba", "4i", 0, 0.3559, 0], ["Ba", "4j", 0, 0.1443, 0.5], ["In", "2a", 0, 0, 0], ["Re", "2c", 0.5, 0, 0.5], ["O", "4i", 0, 0.1609, 0], ["O", "4j", 0, 0.351, 0.5], ["O", "8o", 0.2576, 0, 0.2679]], "relaxed_in": "r²SCAN", "starting_structure": "a calculated one, made by putting other elements into a structure from the Materials Project or the Crystallography Open Database and relaxing it with the learned potential PET-OMat"}, "values": {"filled_shells": {"Ba 5p": {"electrons_per_atom": 5.9, "centre_eV": -12.83, "lower_mark_eV": -13.2, "upper_mark_eV": -11.9}, "In 5s": {"electrons_per_atom": 0.5, "centre_eV": -7.04, "lower_mark_eV": -8.1, "upper_mark_eV": -3.5}, "In 5p": {"electrons_per_atom": 0.7, "centre_eV": -5.07, "lower_mark_eV": -7.1, "upper_mark_eV": -3.1}, "Re 5d": {"electrons_per_atom": 4.3, "centre_eV": -4.7, "lower_mark_eV": -6.9, "upper_mark_eV": -0.1}, "O 2p": {"electrons_per_atom": 5.1, "centre_eV": -3.78, "lower_mark_eV": -6.3, "upper_mark_eV": -2.5}}, "shares_within_0.3_eV_of_the_valence_band_top_percent": {"Re 5d": 56, "O 2p": 35, "Ba 5d": 6, "the rest": 3}, "shares_within_0.3_eV_of_the_conduction_band_bottom_percent": {"Re 5d": 58, "O 2p": 31, "Ba 5d": 8, "the rest": 3}, "shares_of_the_highest_filled_state_percent": {"Re 5d": 55, "O 2p": 37, "Ba 5d": 5, "the rest": 3}, "shares_of_the_lowest_empty_state_percent": {"Re 5d": 55, "O 2p": 28, "Ba 5d": 13, "the rest": 4}}, "ground_state": {"method": "r²SCAN", "program": "our DFT code", "energy_above_hull_meV_per_atom": 0, "magnetic_order": "antiferromagnetic"}, "notes_on_the_results": {"notes": ["The highest energy at which Ba 5p holds most of the states is −12.38 eV, and the next band begins 4.15 eV above that.", "The remaining notes are on the crystal's structure and ground state.", "Without a U, the gap in r²SCAN of a compound with moments on an open d shell can be several times too narrow."]}, "run_times": {"this_property": ["Our DFT code, r²SCAN single point with density of states, 2 runs (28 atoms, 80 k-points, 441-point k-mesh for the density of states, spin-polarised): 65 s to 2.9 min each on 16 vCPUs.", "Of these, the runs added for the analysis of the shells (methods run: r²SCAN) used 46 vCPU-minutes.", "Of these, the runs added for the analysis of the band edges (methods run: r²SCAN) used 17 vCPU-minutes.", "A calculation may also rest on runs that weren't added for it."]}}